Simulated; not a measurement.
{"series": "Permittivity and gap: perovskite SrMO₃ with 1 Mg for M and 2 La for Sr in 8 formula units, in the lowest arrangement found, stress-free", "what_changes": "M", "about": "These values are gathered from the members' own records, and the series may have further members that aren't given here. A pair of members is compared in the methods that have both. The methods disagree on it if two put it in opposite orders, each by more than any stated margin, and it's otherwise too close to tell if one is within that margin. Signs are counted likewise. A percentage is null where the mean size is within the margin. Agreement between methods doesn't show that they're right.", "quantities": [{"quantity": "1000 over the mean static permittivity", "methods_and_checks": [{"for": ["Hf", "Zr"], "about": "DFT in VASP at 0 K, in small ordered cells, from structures that the learned potential PET-MAD proposed. Each functional has its own relaxations. A ferroelectric cell's permittivity is that of one frozen domain. So a dopant or strain that makes it more polar can lower it here, and yet raise it at room temperature, by bringing the Curie point nearer. No such permittivity has a check against measurements. Of the checks against measurements that bear on such cells, r²SCAN+rVV10 passed 2 and missed 1, as the members' records say. It missed the check of changes with doping and alloying. A doped cell is one arrangement in one shape of cell, either of which can decide the sign of a change."}, {"for": ["Ti"], "about": "DFT in VASP at 0 K, in small ordered cells, from structures that the learned potential PET-MAD proposed. Each functional has its own relaxations. A ferroelectric cell's permittivity is that of one frozen domain. So a dopant or strain that makes it more polar can lower it here, and yet raise it at room temperature, by bringing the Curie point nearer. No such permittivity has a check against measurements. Of the checks against measurements that bear on such cells, r²SCAN+rVV10 passed 2 and missed 3, as the members' records say. It missed the check of changes with doping and alloying. A doped cell is one arrangement in one shape of cell, either of which can decide the sign of a change. Undoped SrTiO₃ is slightly ferroelectric here in r²SCAN+rVV10 and PBEsol, but not in the LDA, so a change that undoes this can raise its permittivity. The real crystal isn't polar even when cold, because of its ions' quantum motion, which is left out here."}], "members": [{"member": "Hf", "note": "As the cell repeats, its added La and Mg atoms form endless rows of sites under 4 Å apart. By formal charges, its ions' shifts give a polarisation in µC/cm² of 3.7 in r²SCAN+rVV10, 4.3 in PBEsol and 4 in the LDA.", "r²SCAN+rVV10": 37.5, "PBEsol": 35.0, "LDA": 37.2}, {"member": "Ti", "note": "As the cell repeats, its added La and Mg atoms form endless rows of sites under 4 Å apart. By formal charges, its ions' shifts give a polarisation in µC/cm² of 8 in r²SCAN+rVV10, 11.4 in PBEsol and 5.4 in the LDA. Its own record lists a doubt.", "r²SCAN+rVV10": 5.4, "PBEsol": 7.4, "LDA": 5.6}, {"member": "Zr", "note": "As the cell repeats, its added La and Mg atoms form endless rows of sites under 4 Å apart. By formal charges, its ions' shifts give a polarisation in µC/cm² of 3.9 in r²SCAN+rVV10, 4.5 in PBEsol and 4.2 in the LDA. Its own record lists a doubt.", "r²SCAN+rVV10": 31.8, "PBEsol": 29.7, "LDA": 32.8}], "agreement": {"margin": 0.5, "all methods": {"on_each_member's_sign": {"agree": 3, "disagree": 0}, "on_each_pair's_order": {"agree": 3, "disagree": 0}}, "PBEsol against r²SCAN+rVV10": {"on_each_member's_sign": {"agree": 3, "disagree": 0}, "on_each_pair's_order": {"agree": 3, "disagree": 0}, "mean_difference": -0.867, "mean_absolute_difference_as_percent_of_the_mean_size": 8.8, "mean_absolute_difference_in_changes_between_members_as_percent_of_their_mean_size": 14.0}, "LDA against r²SCAN+rVV10": {"on_each_member's_sign": {"agree": 3, "disagree": 0}, "on_each_pair's_order": {"agree": 3, "disagree": 0}, "mean_difference": 0.3, "mean_absolute_difference_as_percent_of_the_mean_size": 2.0, "mean_absolute_difference_in_changes_between_members_as_percent_of_their_mean_size": 4.0}}}, {"quantity": "the permittivity between fields of ±1 MV/cm along the most polarisable axis", "methods_and_checks": [{"for": ["Hf", "Zr"], "about": "DFT in VASP at 0 K, in small ordered cells, from structures that the learned potential PET-MAD proposed. Each functional has its own relaxations. For such cells it has no check against measurements. A doped cell is one arrangement in one shape of cell, either of which can decide the sign of a change."}, {"for": ["Ti"], "about": "DFT in VASP at 0 K, in small ordered cells, from structures that the learned potential PET-MAD proposed. Each functional has its own relaxations. Of the checks against measurements that bear on such cells, r²SCAN+rVV10 passed none and missed 1, as the members' records say. A doped cell is one arrangement in one shape of cell, either of which can decide the sign of a change."}], "members": [{"member": "Hf", "note": "As the cell repeats, its added La and Mg atoms form endless rows of sites under 4 Å apart.", "r²SCAN+rVV10": 26.6, "PBEsol": 29.1, "LDA": 27.5}, {"member": "Ti", "note": "As the cell repeats, its added La and Mg atoms form endless rows of sites under 4 Å apart. The field switches it in r²SCAN+rVV10 and PBEsol. Its own record lists a doubt.", "r²SCAN+rVV10": 159.0, "PBEsol": 189.0, "LDA": 136.0}, {"member": "Zr", "note": "As the cell repeats, its added La and Mg atoms form endless rows of sites under 4 Å apart. Its own record lists a doubt.", "r²SCAN+rVV10": 32.0, "PBEsol": 34.9, "LDA": 31.8}], "agreement": {"margin": 4.1, "all methods": {"on_each_member's_sign": {"agree": 3, "disagree": 0}, "on_each_pair's_order": {"agree": 3, "disagree": 0}}, "PBEsol against r²SCAN+rVV10": {"on_each_member's_sign": {"agree": 3, "disagree": 0}, "on_each_pair's_order": {"agree": 3, "disagree": 0}, "mean_difference": 11.8, "mean_absolute_difference_as_percent_of_the_mean_size": 16.3, "mean_absolute_difference_in_changes_between_members_as_percent_of_their_mean_size": 20.8}, "LDA against r²SCAN+rVV10": {"on_each_member's_sign": {"agree": 3, "disagree": 0}, "on_each_pair's_order": {"agree": 3, "disagree": 0}, "mean_difference": -7.43, "mean_absolute_difference_as_percent_of_the_mean_size": 11.1, "mean_absolute_difference_in_changes_between_members_as_percent_of_their_mean_size": 18.1}}}, {"quantity": "the gap, in eV", "methods_and_checks": ["DFT in VASP at 0 K, in small ordered cells, from structures that the learned potential PET-MAD proposed. Each functional has its own relaxations, but for the hybrids and any G₀W₀, which are on the r²SCAN+rVV10 structures. Of the checks against measurements that bear on such cells, HSE06 passed 1 and missed none, as the members' records say. A doped cell is one arrangement in one shape of cell, either of which can decide the sign of a change."], "members": [{"member": "Hf", "note": "As the cell repeats, its added La and Mg atoms form endless rows of sites under 4 Å apart.", "r²SCAN+rVV10": 4.59, "PBEsol": 4.02, "LDA": 3.98, "HSE06": 5.74, "dielectric-dependent hybrid": 6.24}, {"member": "Ti", "note": "As the cell repeats, its added La and Mg atoms form endless rows of sites under 4 Å apart. Its own record lists a doubt.", "r²SCAN+rVV10": 2.51, "PBEsol": 2.21, "LDA": 2.1, "HSE06": 3.64, "dielectric-dependent hybrid": 3.66}, {"member": "Zr", "note": "As the cell repeats, its added La and Mg atoms form endless rows of sites under 4 Å apart. Its own record lists a doubt.", "r²SCAN+rVV10": 4.19, "PBEsol": 3.65, "LDA": 3.65, "HSE06": 5.29, "dielectric-dependent hybrid": 5.71}], "agreement": {"margin": 0.02, "all methods": {"on_each_member's_sign": {"agree": 3, "disagree": 0}, "on_each_pair's_order": {"agree": 3, "disagree": 0}}, "PBEsol against r²SCAN+rVV10": {"on_each_member's_sign": {"agree": 3, "disagree": 0}, "on_each_pair's_order": {"agree": 3, "disagree": 0}, "mean_difference": -0.47, "mean_absolute_difference_as_percent_of_the_mean_size": 12.5, "mean_absolute_difference_in_changes_between_members_as_percent_of_their_mean_size": 13.0}, "LDA against r²SCAN+rVV10": {"on_each_member's_sign": {"agree": 3, "disagree": 0}, "on_each_pair's_order": {"agree": 3, "disagree": 0}, "mean_difference": -0.52, "mean_absolute_difference_as_percent_of_the_mean_size": 13.8, "mean_absolute_difference_in_changes_between_members_as_percent_of_their_mean_size": 9.6}, "HSE06 against r²SCAN+rVV10": {"on_each_member's_sign": {"agree": 3, "disagree": 0}, "on_each_pair's_order": {"agree": 3, "disagree": 0}, "mean_difference": 1.13, "mean_absolute_difference_as_percent_of_the_mean_size": 29.9, "mean_absolute_difference_in_changes_between_members_as_percent_of_their_mean_size": 2.4}, "dielectric-dependent hybrid against r²SCAN+rVV10": {"on_each_member's_sign": {"agree": 3, "disagree": 0}, "on_each_pair's_order": {"agree": 3, "disagree": 0}, "mean_difference": 1.44, "mean_absolute_difference_as_percent_of_the_mean_size": 38.3, "mean_absolute_difference_in_changes_between_members_as_percent_of_their_mean_size": 24.0}}}]}